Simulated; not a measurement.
{"formula": "Y2(CO3)3", "space_group": "I2_13", "property": "point defect", "of": {"defect": "interstitial O"}, "method": {"name": "r²SCAN supercell at one k-point, searched from several starting structures in PBEsol, relaxed in VASP, given its energies by single points in our DFT code, corrected for its size, and set against HSE06's band edges", "program": "VASP 6.6.1 for the supercells' structures, with our DFT code for their energies, our DFT code for the band edges and the permittivity, and pydefect 0.10.1 for the correction", "known_error": "This sort of defect wasn't checked systematically, but donors' levels deeper than 0.1 eV were 0.4 eV from measured ones on average, and anion vacancies' 0.6 eV; formation energies were 0.5 eV off for Schottky and Frenkel pairs, nearly all in halides, and a like calculation of neutral oxygen vacancies was 0.8 eV off. All those tests but the oxygen vacancies' had VASP's energies for the supercells, and not our DFT code's. The cells weren't relaxed again in our DFT code, which would usually change the energies only slightly."}, "notes": ["The remaining notes are on the crystal's structure and ground state.", "The gap in r²SCAN is typically 20 to 30% too narrow, by our tests."], "caution": "Some of these results are doubtful; see the notes after them.", "values": {"host_band_gap_eV": 7.73, "stable_charges": [2, 1, 0, -1, -2], "transition_levels": [{"charges": "+2/+1", "above_valence_band_eV": 0.3, "below_conduction_band_eV": 7.43}, {"charges": "+1/0", "above_valence_band_eV": 1.86, "below_conduction_band_eV": 5.87}, {"charges": "0/-1", "above_valence_band_eV": 3.85, "below_conduction_band_eV": 3.88}, {"charges": "-1/-2", "above_valence_band_eV": 4.2, "below_conduction_band_eV": 3.53}], "formation_energy_with_fermi_level_at_valence_band_top_eV": {"+2": 0.65, "+1": 0.95, "0": 2.8, "-1": 6.65, "-2": 10.85}, "formation_energy_with_fermi_level_in_mid_gap_eV": 2.79, "growth_for_these_energies": {"favours_the_defect": "most", "chemical_potentials_from_elements_at_0_K_eV": {"O": -1.1}, "in_equilibrium_with": ["O₂ gas at 1000 K and 1 bar"]}, "opposite_growth": {"chemical_potentials_from_elements_at_0_K_eV": {"O": -2.33}, "in_equilibrium_with": ["elemental C", "solid Y₂O₂(CO₃) (structure by analogy)"], "adds_to_formation_energy_eV": 1.23}, "unpaired_electrons": {"+2": 0, "+1": 1, "0": 0, "-1": 1, "-2": 0}}, "structure": {"cell": {"a": 9.12}, "sites": [["Y", "8a", 0.0281, 0.0281, 0.0281], ["C", "12b", 0.3371, 0, 0.25], ["O", "12b", 0.4778, 0, 0.25], ["O", "24c", 0.0032, 0.3723, 0.2694]], "relaxed_in": "r²SCAN", "starting_structure": "a guess, made by putting other elements into another crystal's structure, and relaxing or resizing it with learned potentials"}, "ground_state": {"method": "r²SCAN", "program": "our DFT code", "energy_above_hull_meV_per_atom": 0, "magnetic_order": "none"}, "notes_on_the_results": {"notes": ["Charges from +2 to −2 were calculated, in a supercell of 112 atoms whose images lie 12.9 Å apart. There, at one mean-value k-point, away from Γ, VASP relaxed 16 defect structures with PBEsol, and then, with r²SCAN, the best at each charge that the defect held. A relaxation stops, often at its first step in the second functional, once it is predicted to gain under 4 meV more in the first or 8 meV in the second, and that gain is counted. One that runs out of steps may have up to 50 meV left. The size correction (after Kumagai and Oba) uses a static permittivity of 7.4.", "Aligned by the mean electrostatic potential, HSE06's valence-band top lies 0.86 eV below r²SCAN's, and its conduction-band bottom 0.44 eV above r²SCAN's, whose gap is 6.43 eV with the supercell's settings. Unless it is said below, a deep level stays put while those edges move, so its depth changes by that edge's shift.", "The formation energies and levels are from single points in our DFT code with r²SCAN, at the same k-point, on the structures that VASP relaxed: the perfect cell's and the defect's at charges of +2, +1, 0, −1 and −2. The elements' energies are our DFT code's too, as the chemical potentials are. The structures, the spins, the orbitals that decide which states count and the relaxation that follows a capture are VASP's. So are r²SCAN's own gap and band edges above, and the energy by which the perfect crystal traps a carrier, which therefore compares only roughly with the energies here.", "At a charge of −2, it has 2 C at 1.46 Å, and 2 C atoms have moved 0.7 to 0.9 Å towards it. At a charge of −1, with one unpaired electron and 73% of the atoms' spin on one O, it has 1 C at 1.39 Å. At a charge of 0, it has 1 O at 1.43 Å. At a charge of +1, with one unpaired electron and 88% of the atoms' spin on two O, it has 1 O at 1.32 Å. At a charge of +2, it has 2 O at 1.41 to 1.51 Å, and one O atom has moved 1.4 Å off its site.", "From its element at 0 K, whatever else that would form, it costs 1.10 eV less.", "At a charge of 0 the defect can capture an electron from the conduction-band bottom, which frees 3.88 eV. Its luminescence isn't settled, since with the atoms held the charge of −1 didn't stay on the defect, so these numbers are only for information. The atoms then move, and give 3.93 eV to phonons, which is more than that, so it gives off no light. Of that relaxation, 0.27 eV is the correction for the cell's size, mostly for the ions' polarisation beyond it. The motion and its forces are only those within the cell. By the forces that set off that motion, the phonons' mean energy is 12 meV, and so the Huang–Rhys factor is 333. The two states' parabolas cross 0.00 eV up, which is the classical barrier to capture without light. Any error in HSE06's gap passes into these energies. The atoms' path between the two charges isn't known, so the phonons' energy, the Huang–Rhys factor and the barrier can't be trusted. The electron is taken from its band's edge, though by this method it first traps itself in this crystal, by 1.74 eV, which would lower the zero-phonon line by as much.", "That near the valence-band top, and at so high a charge, (+2/+1) may not lie in the gap at all, given the error of the correction for the cell's size.", "O₂ is taken as no richer than at 1000 K and 1 bar, and all else is at 0 K. With the Fermi level less than 2.30 eV below the conduction-band bottom its energy is below zero, so it would form until it had pushed the Fermi level back.", "The level (+2/+1) lies inside r²SCAN's own valence band, and would leave the gap if it moved with that edge to HSE06's. By this method, the last hole at a charge of +2 is bound hardly more deeply, if at all, than one that traps itself in the perfect crystal, which gains 1.45 eV with its self-interaction avoided. So it may belong or pass to the host, and that charge may not be stable. Each charge's spin was chosen at a k-point that splits degenerate levels, and in PBEsol unless another came close there, so a higher one may be the true one. Only its likeliest places were calculated, so a lower one may have been missed. Only the nearest neighbours are listed, so longer bonds may be left out. HSE06 often makes so wide a gap too narrow, by a few tenths of an eV or, in the widest, by over 2 eV, so levels may lie further from one edge or both than is given, and one just inside the true gap may be missed. The edges' error also passes into the formation energies of charged states, and of those with a shallow or localised carrier."]}, "run_times": {"this_property": ["Our DFT code, r²SCAN single point (28 atoms, 3×3×3 k-mesh): 11 s on 4 vCPUs (AMD EPYC).", "Our DFT code, HSE06 single point with band energies (28 atoms, 3×3×3 k-mesh, bands at 3 k-points): 75 s on 16 vCPUs (AMD EPYC).", "Our DFT code, r²SCAN single point with band energies (28 atoms, 4×4×4 k-mesh, bands at 4 k-points): 17 s on 4 vCPUs (AMD EPYC).", "Our DFT code, r²SCAN DFPT Γ-point phonons, permittivity and Born charges with their ground state (28 atoms, 3×3×3 k-mesh, further k-points of its own for the field's response): 43 s on 16 vCPUs (AMD EPYC).", "pydefect, finite-size charge corrections, 18 runs: 2 to 6 s each on 4 vCPUs, summing to 45 s.", "Our DFT code, r²SCAN single point, 6 runs (1 k-point): from 39 s (112 atoms) to 2.5 min (113 atoms, spin-polarised, charged cell) on 4 vCPUs (Intel Xeon), summing to 8.1 min.", "Its runs, timed or not, include those on the perfect crystal, and any on an element, but not those behind its hull of competing phases."]}}